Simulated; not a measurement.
{"formula": "KH5", "space_group": "Imm2", "property": "effective masses", "method": {"name": "r²SCAN without spin–orbit coupling or phonons, as the bare bands' conductivity masses, averaged over each edge's carriers at 300 K", "program": "The DFT code and BoltzTraP2 26.3.1", "known_error": "In our tests against HSE06 with spin–orbit coupling, r²SCAN's mean masses were 8% off for the electrons of 12 semiconductors and 13% off for the holes of nine, which were mostly too light."}, "notes": ["A carrier's mass is the harmonic mean over directions.", "The distance to the next band is the least at one k-point, among the states within 0.1 eV of the edge.", "Coordinates of k are in the reciprocal axes of the conventional cell.", "The remaining notes are on the crystal's structure and ground state.", "The gap in r²SCAN is typically 20 to 30% too narrow, by our tests."], "values": {"electron_mass_mₑ": 0.55, "electron_masses_by_direction_mₑ": {"along c": 0.42, "along a": 0.52, "along b": 0.85}, "electron_density_of_states_mass_mₑ": 1.4, "effective_density_of_conduction_states_at_300_K_per_cm3": 4.2e+19, "conduction_bottom_at": "near k = (0.21, 0.75, 0)", "distance_to_the_next_conduction_band_eV": 1.17, "hole_mass_mₑ": 1.3, "hole_masses_by_direction_mₑ": {"along c": 0.86, "along a": 1.1, "along b": 3.8}, "hole_density_of_states_mass_mₑ": 1.4, "effective_density_of_valence_states_at_300_K_per_cm3": 4.4e+19, "valence_top_at": "Γ", "distance_to_the_next_valence_band_eV": "over 3"}, "structure": {"cell": {"a": 4.944, "b": 5.065, "c": 5.642}, "sites": [["K", "2a", 0, 0, 0], ["H", "2b", 0, 0.5, 0.1843], ["H", "2b", 0, 0.5, 0.3181], ["H", "2b", 0, 0.5, 0.7767], ["H", "4c", 0.0762, 0, 0.4762]], "relaxed_in": "r²SCAN", "starting_structure": "a calculated one from the Alexandria database"}, "ground_state": {"method": "r²SCAN", "program": "dft", "energy_above_hull_meV_per_atom": 47, "magnetic_order": "none"}, "notes_on_the_results": {"notes": ["Holes, whose edge lies at Γ: 0.86 mₑ along c, 1.09 along a and 3.80 along b, with a harmonic mean of 1.28. Their density-of-states mass, with all bands and valleys, is 1.45 mₑ. At the edge's own wavevector, the next band lies 6.08 eV lower. Among the states within 0.1 eV of the edge, that vertical distance falls to about 6.00 eV.", "The remaining notes are on the crystal's structure and ground state.", "The crystal's relaxation began in space group Cm with 6 atoms in the primitive cell, and ended within 0.03 Å of the higher symmetry of space group Imm2."]}, "run_times": {"this_property": ["r²SCAN single point with band energies, 6 runs (6 atoms, 5×5×5 k-mesh): from 6 s (bands at 254 k-points) to 11 s (bands at 320 k-points) on 4 vCPUs (Intel Xeon), summing to 48 s.", "BoltzTraP2, band interpolation and Boltzmann transport (6 atoms, 2 bands, 706 irreducible k-points): 10 s on 4 vCPUs (AMD EPYC).", "Together these used 3.9 vCPU-minutes."]}}